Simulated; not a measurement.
{"formula": "BaIn2P2", "space_group": "P6_3/mmc", "property": "surface energy and band edges", "of": {"face": "(0 0 0 1)", "termination": "half a plane of Ba, with P at 2.11 Å beneath it as cut"}, "method": {"name": "r²SCAN+rVV10 on a slab, with HSE06 for the band edges that are marked so", "program": "dft", "known_error": "In our tests on ten faces, ionisation energies were on average 0.4 eV off in HSE06 and 0.8 in r²SCAN, and up to 1.1 and 1.7 too low (MgO), and seven faces' affinities 0.3 and 0.4 eV off on average, and up to 0.9 and 1.2; the surface energy is untested."}, "notes": ["The band edges are the crystal's own, and leave out the face's states in the gap.", "The cut leaves half of one plane on each side, and a face that ends in a whole plane can have very different values.", "The cut breaks 19.9 Ba–P (3.20 Å) bonds per nm², for the two new faces together.", "The slab is bare and stoichiometric. A learned potential (PET-OMat) chose its cut and starting positions, from which r²SCAN+rVV10 relaxed it, with its middle held. A reconstruction may have been missed."], "caution": "Some of these results are doubtful; see the notes after them.", "structure": {"cell": {"a": 4.177, "c": 18.349}, "sites": [["Ba", "2a", 0, 0, 0], ["In", "4f", "1/3", "2/3", 0.1743], ["P", "4f", "1/3", "2/3", 0.6148]], "relaxed_in": "r²SCAN+rVV10", "starting_structure": "a guess, made by putting other elements into another crystal's structure, and relaxing or resizing it with learned potentials", "slab": {"atoms": 40, "thickness_A": 36.7, "surface_cell": {"a": 4.18, "b": 7.23, "gamma": 90.0}}}, "values": {"surface_energy_J_per_m2": 1.07, "ionisation_energy_eV": 1.17, "electron_affinity_eV": 0.6, "ionisation_energy_hse06_eV": 1.05, "electron_affinity_hse06_eV": 0.26, "empty_surface_states_below_conduction_bottom_eV": 0.78, "tensile_surface_stress_averaged_over_directions_N_per_m": 0.7, "outer_atoms_move_out_from_slab_middle_A": {"Ba": -0.43}}, "ground_state": {"method": "r²SCAN+rVV10", "program": "dft", "energy_above_hull_meV_per_atom": 6, "magnetic_order": "none"}, "notes_on_the_results": {"notes": ["The ionisation energy lies outside the usual range, so it may be wrong.", "The lowest of the face's empty states lies only 1.39 eV under the vacuum level, and so may reach well outside the face.", "The whole of the slab's own gap lies at least 0.2 eV under the crystal's gap. In a thick crystal, charge would pass between the face and the inside and bend the bands, so the ionisation energy and the affinity may be too low by about as much.", "Another cut of this face gives 1.09 J/m².", "The remaining notes are on the crystal's structure and ground state.", "The crystal lies 6 meV per atom above another structure of this formula, a measured one (COD 2017325) in space group P2_1/m.", "At its size, the gap in r²SCAN+rVV10 is typically 20 to 40% too narrow, by our tests, and can be under half the real one."]}, "run_times": {"this_property": ["The learned potential PET-OMat, first guess at the structure, which DFT may not use (10 atoms): 9 s on 4 vCPUs (AMD EPYC).", "The learned potential PET-OMat, screening and relaxations of candidate slabs, 3 runs (at most 128 atoms): from 43 s (1 face) to 8.7 min (14 faces) on 16 vCPUs (AMD EPYC), summing to 12 min.", "r²SCAN+rVV10 relaxation in a fixed cell, 10 runs (cell with vacuum): from 22 s (20 atoms, 24 k-points, 6 steps) to 2.1 min (100 atoms, 10 k-points, 6 steps) on 16 vCPUs, summing to 10 min.", "r²SCAN+rVV10 single point, 16 runs: from 9 s (20 atoms, 56 k-points) to 9.8 min (100 atoms, 21 k-points, cell with vacuum) on 16 vCPUs, summing to 21 min.", "r²SCAN+rVV10 single point, 3 runs: from 10 s to 14 s (both of those: 20 atoms, 12 k-points, cell with vacuum) on 4 vCPUs (AMD EPYC), summing to 37 s.", "HSE06 single point with band energies (10 atoms, 98 k-points, bands at 2 k-points): 32 s on 16 vCPUs (Intel Xeon).", "r²SCAN+rVV10 single point with band energies (10 atoms, 98 k-points, bands at 1 k-point): 6 s on 4 vCPUs (AMD EPYC).", "r²SCAN+rVV10 single point with band energies, 2 runs (40 atoms, 28 k-points, bands at 26 k-points, cell with vacuum): 36 s to 1.8 min each on 16 vCPUs.", "HSE06 single point, 4 runs (cell with vacuum): from 32 s (20 atoms, 12 k-points) to 5.6 min (60 atoms, 6 k-points) on 16 vCPUs (AMD EPYC), summing to 8.0 min.", "Together these used 14 vCPU-hours.", "These runs were for 5 cuts of its faces together."]}}